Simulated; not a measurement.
{"material": "Zr₃In on c-BN(110)", "family": "contacts to nitride semiconductors", "design": {"semiconductor": "c-BN", "face": "(110)", "contact": "Zr3In"}, "name": "Zr₃In on c-BN(110)", "semiconductor": "c-BN", "semiconductor_face": "(110)", "contact": "Zr3In", "contact_structure": "relaxed from COD 1539279", "contact_space_group": "Pm-3m", "spin": "none, so any magnetic order is left out", "terminating_element": null, "segregated_element": null, "method": "Periodic cells of alternating semiconductor and contact, each with two interfaces and its own orientation of the contact, which takes the strain. The learned potential PET-MAD chose each cell's endings and arrangement. Our DFT code then relaxed all but the semiconductor's middle in r²SCAN (PAW, 480 eV). A barrier joins r²SCAN's Fermi level to the bulk's HSE06 band edges through the electrostatic potential in that middle, with spin–orbit coupling in the valence edge. It and the interface energy are means of the cell's two interfaces. The interface energy is against the bulk semiconductor and the strained contact, whose strain energy is the learned potential's, at the chemical potentials given, which are in the middle of any range that is left free, and against the pure element for any added atoms. That with no reservoir has each cell at the potentials that favour it least, of those that the two crystals allow. A relaxation has settled once its forces are under 0.12 eV/Å and the next step promises under 0.03 eV, or once they are under 0.35 eV/Å and two steps have gained under 0.03 eV.", "check_against_measurements": {"summary": "This method failed its comparison with measurements on such contacts. Against published electron barriers of 13 contacts on GaN and AlN, it was 1.16 eV off (root mean square), though studies of n-type and p-type layers differ by more than that among themselves. Within one study, the difference between two contacts was 1.00 eV off, which is worse than the 0.42 eV of predicting none. AlGaN₂, BN, most compounds and interface energies are unchecked. That comparison came before the search was made to favour stoichiometric faces, and a rerun of most of its cases was still worse than predicting none. The calculated gaps of GaN and AlN are 3.15 and 5.61 eV, against a measured 3.43 (Liu et al., MRS Proceedings) and 6.02 (Physical Review B 82, 075208, 2010). So these values are this method's, and aren't known to be a real contact's.", "properties": {}}, "notes": ["with one cell, the barrier is that of the arrangement found, and another search could give a different one", "every interface is clean and at 0 K; the search lets the outer 3 to 4 Å of each crystal mix, which for a reactive metal can take up most or all of the contact, as that may be only 11 Å thick", "the search is short and can miss the lowest arrangement, and the barriers have no image lowering or band bending", "the k-mesh is shifted to leave out the zone's centre, so states at a band's very edge aren't sampled; a negative barrier means that the Fermi level lies in the band, and its size is rough", "VASP supplied the band edges' small steps from the k-mesh to the true extrema, and the spin–orbit shift", "in choosing the cells, any more or less N than a stoichiometric face has was priced at whichever end of the semiconductor's range of chemical potentials favours it least"], "electron_barrier_eV": 3.46, "hole_barrier_eV": 2.33, "hse06_band_gap_eV": 5.78, "interface_energy_J_per_m2": 2.02, "interface_energy_with_no_reservoir_J_per_m2": 2.9, "values_are": "means over the cells", "cells_without_a_result": 0, "barrier_standard_error_eV": 0.27, "barrier_standard_error_is": "from the 0.27 eV by which such a contact's cells usually scatter", "chemical_potentials_against_the_elements_eV": {"B": -1.32, "N": -1.32, "Zr": -0.2, "In": -0.61}, "cells": [{"contact_face": "(110)", "contact_strains_percent": [-0.9, -0.9], "area_angstrom2": 27.7, "formula": "B45In4N47Zr14", "electron_barrier_eV": 3.46, "hole_barrier_eV": 2.33, "interface_energy_J_per_m2": 2.02, "rough_electron_barriers_at_the_semiconductors_upper_and_lower_faces_from_the_field_in_its_middle_eV": [3.56, 3.36], "k_mesh": [6, 4, 1], "largest_force_eV_per_angstrom": 0.334, "relaxation_settled": true, "thickest_mixed_layer_angstrom": 0.8, "contact_atoms": 18, "contact_atoms_over_3.6_angstrom_from_the_semiconductors": 10, "structure_from_the_learned_potential": {"lattice_angstrom": [[2.555, 3.613, 0.0], [-5.11, 3.613, 0.0], [-0.935, -1.446, 34.718]], "species": ["Zr", "Zr", "Zr", "In", "Zr", "Zr", "B", "N", "N", "B", "B", "N", "N", "B", "B", "N", "N", "B", "N", "B", "N", "B", "N", "B", "B", "N", "B", "B", "N", "N", "B", "N", "B", "B", "N", "B", "N", "N", "N", "N", "N", "B", "B", "B", "N", "N", "N", "B", "B", "B", "N", "N", "N", "B", "B", "B", "N", "N", "N", "B", "B", "B", "N", "N", "N", "B", "B", "B", "N", "N", "N", "B", "B", "B", "N", "B", "N", "N", "B", "B", "B", "N", "N", "B", "N", "B", "N", "B", "N", "B", "N", "B", "B", "N", "N", "N", "B", "Zr", "N", "Zr", "In", "Zr", "Zr", "Zr", "In", "Zr", "Zr", "Zr", "In", "Zr"], "cartesian_positions_angstrom": [[-2.938, 2.695, -15.035], [-0.425, 0.846, -14.892], [-2.891, 5.258, -13.424], [-0.294, 3.516, -13.378], [-2.604, 2.511, -11.647], [-0.272, 0.329, -11.408], [-1.995, 4.974, -11.224], [-3.426, 4.721, -11.155], [0.02, 2.652, -9.588], [-1.321, 5.48, -9.551], [1.304, 1.894, -9.529], [-2.559, 2.649, -9.517], [-2.583, 6.388, -9.486], [-1.268, 1.886, -9.465], [-0.007, 3.604, -8.336], [-1.292, 4.487, -8.324], [-3.824, 4.513, -8.312], [-2.563, 3.61, -8.304], [-1.286, 0.886, -8.287], [-0.002, 0.024, -8.259], [-0.008, 2.705, -7.031], [-1.284, 5.415, -7.018], [-2.566, 2.705, -7.019], [1.283, 1.815, -7.014], [-1.29, 1.808, -7.003], [-2.554, 6.332, -7.003], [-2.555, 3.619, -5.747], [0.0, 3.615, -5.748], [-3.834, 4.524, -5.747], [-1.276, 4.519, -5.75], [0.003, 0.006, -5.735], [-1.277, 0.907, -5.743], [1.284, 1.81, -4.471], [-1.275, 5.424, -4.473], [-2.551, 2.708, -4.472], [-1.272, 1.81, -4.471], [0.006, 2.706, -4.472], [-2.553, 6.324, -4.467], [-1.278, 4.517, -3.194], [-3.832, 4.517, -3.194], [-1.278, 0.903, -3.194], [-2.555, 3.613, -3.194], [-5.11, 3.613, -3.194], [0.0, 3.613, -3.194], [-2.555, 2.71, -1.916], [-2.555, 6.323, -1.916], [0.0, 2.71, -1.916], [-1.278, 5.42, -1.916], [1.278, 1.807, -1.916], [-1.278, 1.807, -1.916], [-1.278, 4.517, -0.639], [-3.832, 4.517, -0.639], [-1.278, 0.903, -0.639], [-2.555, 3.613, -0.639], [0.0, 0.0, -0.639], [0.0, 3.613, -0.639], [-2.555, 2.71, 0.639], [-2.555, 6.323, 0.639], [0.0, 2.71, 0.639], [-1.278, 5.42, 0.639], [-3.832, 5.42, 0.639], [-1.278, 1.807, 0.639], [-1.278, 4.517, 1.916], [-3.832, 4.517, 1.916], [-1.278, 0.903, 1.916], [-2.555, 3.613, 1.916], [-5.11, 3.613, 1.916], [0.0, 3.613, 1.916], [-2.555, 2.71, 3.194], [-2.555, 6.323, 3.194], [0.0, 2.71, 3.194], [-1.278, 5.42, 3.194], [1.278, 1.807, 3.194], [-1.278, 1.807, 3.194], [-1.276, 4.513, 4.46], [-0.0, 3.613, 4.468], [-3.834, 4.504, 4.47], [-1.282, 0.9, 4.472], [-2.548, 3.604, 4.482], [-0.008, -0.001, 4.478], [1.275, 1.807, 5.708], [0.009, 2.695, 5.73], [-2.554, 2.701, 5.749], [-1.279, 1.802, 5.758], [-2.565, 6.319, 5.76], [-1.27, 5.418, 5.764], [-1.258, 4.475, 6.968], [-0.002, 3.63, 6.979], [-3.86, 4.487, 7.019], [-2.539, 3.614, 7.029], [-1.287, 0.909, 7.068], [-0.021, -0.01, 7.06], [1.248, 1.962, 8.006], [0.01, 2.675, 8.315], [-2.465, 2.892, 8.321], [-2.666, 6.284, 8.388], [-1.318, 1.941, 8.408], [-1.153, 4.962, 9.138], [-1.531, 1.309, 9.823], [1.267, 2.959, 10.251], [-3.862, 3.886, 11.776], [-1.381, 2.056, 11.775], [-1.378, 4.872, 13.271], [1.165, 3.069, 13.451], [-1.403, 2.174, 14.955], [-3.942, 3.971, 14.974], [-1.398, 4.887, 16.526], [1.151, 3.076, 16.6], [-3.945, 3.974, 18.159], [-1.391, 2.176, 18.162]]}, "structure_relaxed_in_r2scan": {"lattice_angstrom": [[2.555, 3.613, 0.0], [-5.11, 3.613, 0.0], [-1.189, -1.383, 34.78]], "species": ["Zr", "Zr", "Zr", "In", "Zr", "Zr", "B", "N", "N", "B", "B", "N", "N", "B", "B", "N", "N", "B", "N", "B", "N", "B", "N", "B", "B", "N", "B", "B", "N", "N", "B", "N", "B", "B", "N", "B", "N", "N", "N", "N", "N", "B", "B", "B", "N", "N", "N", "B", "B", "B", "N", "N", "N", "B", "B", "B", "N", "N", "N", "B", "B", "B", "N", "N", "N", "B", "B", "B", "N", "N", "N", "B", "B", "B", "N", "B", "N", "N", "B", "B", "B", "N", "N", "B", "N", "B", "N", "B", "N", "B", "N", "B", "B", "N", "N", "N", "B", "Zr", "N", "Zr", "In", "Zr", "Zr", "Zr", "In", "Zr", "Zr", "Zr", "In", "Zr"], "cartesian_positions_angstrom": [[-2.758, 2.666, -15.123], [-0.227, 0.836, -14.947], [-2.667, 5.258, -13.524], [-0.101, 3.496, -13.392], [-2.422, 2.503, -11.679], [-0.023, 0.497, -11.414], [-1.826, 5.052, -11.28], [-3.152, 4.608, -11.449], [0.021, 2.609, -9.607], [-1.282, 5.497, -9.588], [1.297, 1.984, -9.367], [-2.535, 2.671, -9.53], [-2.572, 6.387, -9.52], [-1.271, 1.847, -9.499], [0.004, 3.62, -8.339], [-1.268, 4.51, -8.343], [-3.806, 4.521, -8.3], [-2.529, 3.623, -8.335], [-1.277, 0.888, -8.285], [0.009, 0.03, -8.272], [0.009, 2.716, -7.028], [-1.258, 5.433, -7.036], [-2.539, 2.721, -7.027], [1.292, 1.824, -6.999], [-1.273, 1.817, -7.014], [-2.54, 6.335, -7.001], [-2.546, 3.618, -5.751], [0.004, 3.62, -5.746], [-3.821, 4.526, -5.741], [-1.27, 4.523, -5.759], [0.008, 0.013, -5.735], [-1.276, 0.911, -5.744], [1.28, 1.812, -4.463], [-1.275, 5.421, -4.471], [-2.555, 2.713, -4.474], [-1.278, 1.809, -4.465], [-0.0, 2.71, -4.471], [-2.552, 6.326, -4.469], [-1.278, 4.517, -3.194], [-3.832, 4.517, -3.194], [-1.278, 0.903, -3.194], [-2.555, 3.613, -3.194], [-5.11, 3.613, -3.194], [0.0, 3.613, -3.194], [-2.555, 2.71, -1.916], [-2.555, 6.323, -1.916], [0.0, 2.71, -1.916], [-1.278, 5.42, -1.916], [1.278, 1.807, -1.916], [-1.278, 1.807, -1.916], [-1.278, 4.517, -0.639], [-3.832, 4.517, -0.639], [-1.278, 0.903, -0.639], [-2.555, 3.613, -0.639], [0.0, 0.0, -0.639], [0.0, 3.613, -0.639], [-2.555, 2.71, 0.639], [-2.555, 6.323, 0.639], [0.0, 2.71, 0.639], [-1.278, 5.42, 0.639], [-3.832, 5.42, 0.639], [-1.278, 1.807, 0.639], [-1.278, 4.517, 1.916], [-3.832, 4.517, 1.916], [-1.278, 0.903, 1.916], [-2.555, 3.613, 1.916], [-5.11, 3.613, 1.916], [0.0, 3.613, 1.916], [-2.555, 2.71, 3.194], [-2.555, 6.323, 3.194], [0.0, 2.71, 3.194], [-1.278, 5.42, 3.194], [1.278, 1.807, 3.194], [-1.278, 1.807, 3.194], [-1.279, 4.52, 4.462], [-0.002, 3.621, 4.462], [-3.833, 4.516, 4.469], [-1.275, 0.907, 4.482], [-2.551, 3.612, 4.468], [-0.003, 0.0, 4.479], [1.269, 1.81, 5.714], [0.008, 2.704, 5.727], [-2.562, 2.71, 5.734], [-1.286, 1.817, 5.769], [-2.566, 6.32, 5.772], [-1.267, 5.421, 5.766], [-1.26, 4.474, 6.958], [0.002, 3.635, 6.984], [-3.859, 4.488, 7.026], [-2.537, 3.612, 7.028], [-1.289, 0.913, 7.07], [-0.028, 0.002, 7.071], [1.231, 1.96, 8.003], [0.018, 2.693, 8.337], [-2.46, 2.908, 8.324], [-2.684, 6.272, 8.406], [-1.305, 1.966, 8.411], [-1.102, 4.957, 9.088], [-1.556, 1.352, 9.841], [1.366, 3.022, 10.272], [-3.926, 3.977, 11.836], [-1.41, 2.111, 11.802], [-1.447, 4.914, 13.28], [1.056, 3.142, 13.486], [-1.499, 2.224, 14.979], [-4.052, 4.033, 14.996], [-1.478, 4.917, 16.512], [1.074, 3.116, 16.624], [-4.01, 4.004, 18.155], [-1.462, 2.206, 18.192]]}}], "notes_on_the_results": {"notes": ["in cell 1 one or more of the contact's atoms have at least four N neighbours, as in their nitride, which the mixed layer's thickness can miss; the barrier is that of this reacted interface", "the search could add or remove atoms at the chemical potentials given, as if from a reservoir, and the interface energy includes what that gained; had the two crystals been their only source, with pure elements left over, the same cells would give 2.90 J/m², or less if those elements reacted in turn"]}, "run_times": ["structure search with the learned potential PET-MAD (110 atoms): 538 s on 16 vCPUs (AMD EPYC).", "r²SCAN relaxation in our DFT code (110 atoms): 521 s on 16 vCPUs (Intel Xeon).", "r²SCAN single point in our DFT code (110 atoms): 241 s on 16 vCPUs (Intel Xeon)."]}